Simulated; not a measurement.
{"what": "The passage of one Zn atom through monolayer 1H-MoS₂ with a vacancy of one Mo and all its six S neighbours.", "series": ["Metals through monolayer 1H-MoS₂ with a vacancy of one Mo and all its six S neighbours (the metal changes)", "Zn through openings in monolayer 1H-MoS₂ (the opening changes)"], "method": "Plane-wave PAW DFT in our DFT code, with a smooth cutoff about 450 eV, Gaussian smearing of 0.01 eV, a dipole correction and a search for lower electronic states at each minimum and top. Structures, and every value that names no other method, are from r²SCAN+rVV10 on Γ alone, at its own lattice constant. The values of HSE06+rVV10, rev-vdW-DF2, RPBE are single points at those structures, and not their own minima or saddles. HSE06's rVV10 has our DFT code's own fitted damping. RPBE has no dispersion. Each value under energies includes the change that r²SCAN+rVV10 gave on a Γ-centred 3×3 k-mesh. The periodic cell is neutral, with one guest, and the sheet free-standing, with no substrate, metal film or field. Energies are static, with no zero-point or thermal terms, and with collinear spin and no spin–orbit coupling.", "search": "The learned potential PET-MAD-S 1.6 proposed the structures: it dropped the atom on up to ten spots of each face (or of one, where they're alike) and put it at 16 random places in the sheet, all within 3.8 Å of the defect's middle. The minima and tops given here were then relaxed in r²SCAN+rVV10, with every atom free and the cell fixed, the tops by a climbing elastic band. The atom was also dropped into the widest channel in r²SCAN+rVV10 itself. The path is the lowest over all those hops, which may be joined through copies by symmetry. Hops that looked far lower than the highest weren't climbed. No path was tried on which the atom stays behind in place of one of the sheet's, so a lower route may exist.", "lab_check": "The barriers are unchecked, as we found no measured one for a metal's passage through a known opening. Against related measurements, mostly on supported sheets or bulk crystals, r²SCAN+rVV10 missed two of our marks. Taking a top under the free atom's energy plus 0.3 eV as passable, it gave 4 of 5 reported outcomes (3 of them inferred with DFT's help), but not the only one that was blocked, Au at bilayer silica. For K on graphene it gave a binding 46% (0.46 eV) stronger, and a height just over 7% lower, than those on graphite, against marks of 25% and 7%. It met our marks on 6 bond lengths in graphene's holes (1.2% off on average; 4 are EXAFS fits of N-doped carbon powders) and on adatoms' sites and magnetism (5 of 6 right, but not Co's site).", "known_errors": "The search can miss a lower path or minimum. A second one, with other random starts and twice the effort, moved 5 of 58 random cases' barriers by over 0.1 eV: one down by 0.4 eV (53%), and four up by 8 to 14%. Another learned potential led DFT to a barrier over 0.1 eV lower in 2 of 27 (by 4 to 5%), and to such a deeper minimum in 1 of 28 (by 7% of its binding). Cells about twice as large moved 10 barriers by 0.05 eV on average (1.5% of their mean, but 45% of the smallest), and their binding energies by up to 7%, though the cases that depend most on the k-mesh weren't among them. In 4 cases VASP, on the same structures, differed by up to 0.02 eV in the barrier (at most 8%) and up to 0.13 eV in the binding energy (29% of that one).", "definitions": "A minimum counts if the guest has pulled none of the sheet's atoms from its place and lies within 4.6 Å of the defect's axis, or else only where no other was found. A landing is the lowest such one that an atom dropped from that side relaxed into, which can lie within the sheet, or at which the proposed paths stopped at over 2.1 Å from the middle on that side, if the way from there has the same top. A barrier is the path's top over that landing, so it leaves out the energy to get away again afterwards. The binding energy is the free atom's and the empty sheet's, less that of the deepest minimum that counts, which needn't lie on the path. A height is over the sheet's middle plane, as that lies about the atom. The solid metal is hcp Zn.", "empty_sheet": {"cell": "Mo26S48", "unstrained_lattice_constant_A": 3.172, "faces_are_alike": true, "widest_straight_channel_radius_to_the_nuclei_A": 3.09, "cell_moment_muB": {"r²SCAN+rVV10": 6.0, "HSE06+rVV10": 6.0, "rev-vdW-DF2": 6.0, "RPBE": 6.0}, "highest_filled_and_lowest_empty_level_from_the_upper_vacuum_eV": {"r²SCAN+rVV10": [-5.71, -5.42], "HSE06+rVV10": [-6.04, -5.33]}, "about": "This is the lowest form that was found from starts near the plain cut. One whose atoms have hopped to other sites could be lower.", "largest_move_as_the_opening_relaxed_A": 0.31}, "free_atom_moment_muB": {"r²SCAN+rVV10": 0.0, "HSE06+rVV10": 0.0, "rev-vdW-DF2": 0.0, "RPBE": 0.0}, "outcome": "From above the atom relaxes as far as it does from below, so no barrier was found on the way in. What holds it back is the depth of its minimum. In r²SCAN+rVV10 the opening holds the atom 3.8 eV more tightly than the perfect sheet does, so getting away costs more than passing.", "energies": {"barrier_from_above_eV": {"r²SCAN+rVV10": 0.0}, "binding_energy_eV": {"r²SCAN+rVV10": 3.96, "HSE06+rVV10": 3.92, "rev-vdW-DF2": 3.64, "RPBE": 3.12}, "deepest_minimum_over_the_solid_metal_eV": {"r²SCAN+rVV10": -2.27}, "deepest_minimum_over_an_adatom_on_the_perfect_sheet_eV": {"r²SCAN+rVV10": -3.76, "HSE06+rVV10": -3.71, "rev-vdW-DF2": -3.49, "RPBE": -3.27}}, "agreement": {"binding_energy": "The 4 functionals span 0.84 eV (21% of r²SCAN+rVV10's value), and agree on the sign."}, "landing_from_above": {"height_A": 0.0, "nearest_neighbours_A": {"Mo": [2.99, 2.99, 2.99, 2.99, 2.99, 2.99]}, "guest_hirshfeld_moment_muB": 0.0, "guest_bader_charge_e": -0.08, "largest_move_of_a_sheet_atom_A": 0.2, "cell_moment_muB": {"r²SCAN+rVV10": 0.0, "HSE06+rVV10": 0.0, "rev-vdW-DF2": 0.0, "RPBE": 0.0}, "highest_filled_and_lowest_empty_level_from_the_upper_vacuum_eV": {"r²SCAN+rVV10": [-5.91, -5.52], "HSE06+rVV10": [-6.16, -5.48]}}, "structures": {"about": "Cartesian positions in Å, from r²SCAN+rVV10, of the guest and of 24 of the sheet's atoms about its way.", "cell": [[14.276, 8.242, 0.0], [-14.276, 8.242, 0.0], [0.0, 0.0, 17.0]], "empty": ["Mo 3.09 -0.19 0.00", "S 4.68 -0.92 1.57", "S 4.68 -0.92 -1.57", "S -2.93 1.67 1.52", "S -2.93 1.67 -1.52", "Mo -1.41 2.75 0.00", "S -1.55 4.52 1.56", "S -1.55 4.52 -1.56", "Mo 1.41 2.75 0.00", "S 2.93 1.67 1.52", "S 2.93 1.67 -1.52", "S 1.55 4.52 1.56", "S 1.55 4.52 -1.56", "Mo -1.73 -2.60 0.00", "S 0.00 -3.36 1.51", "S 0.00 -3.36 -1.51", "Mo 1.73 -2.60 0.00", "S 3.16 -3.60 1.57", "S 3.16 -3.60 -1.57", "S -3.16 -3.60 1.57", "S -3.16 -3.60 -1.57", "S -4.68 -0.92 1.57", "S -4.68 -0.92 -1.56", "Mo -3.09 -0.19 0.00"], "landing_from_above": ["Zn 0.00 0.00 0.00", "Mo 2.99 -0.05 0.00", "S 4.61 -0.87 1.54", "S 4.61 -0.87 -1.54", "S -3.02 1.75 1.54", "S -3.02 1.75 -1.54", "Mo -1.45 2.61 0.00", "S -1.55 4.43 1.54", "S -1.55 4.43 -1.54", "Mo 1.45 2.61 0.00", "S 3.02 1.75 1.54", "S 3.02 1.75 -1.54", "S 1.55 4.43 1.54", "S 1.55 4.43 -1.54", "Mo -1.54 -2.56 0.00", "S 0.00 -3.49 1.54", "S 0.00 -3.49 -1.54", "Mo 1.54 -2.56 0.00", "S 3.06 -3.56 1.54", "S 3.06 -3.56 -1.54", "S -3.06 -3.56 1.54", "S -3.06 -3.56 -1.54", "S -4.61 -0.87 1.54", "S -4.61 -0.87 -1.54", "Mo -2.99 -0.05 0.00"]}, "run_times": ["relaxation with r²SCAN+rVV10 in our DFT code (3 atoms): 6 s on 8 vCPUs (AMD EPYC).", "starting structures, relaxed by the learned potential PET-MAD-S 1.6 (74 atoms): 49 s on 4 vCPUs (AMD EPYC).", "r²SCAN+rVV10 relaxations in our DFT code, with searches for lower electronic states, 22 runs (74 to 75 atoms): 299 to 1,576 s each on 16 vCPUs (AMD EPYC).", "a search for resting places and paths, by the learned potential PET-MAD-S 1.6 (75 atoms): 108 s on 8 vCPUs (Intel Xeon).", "single points in our DFT code, with searches for lower electronic states, by r²SCAN+rVV10, rev-vdW-DF2, RPBE, 3 runs (1 to 75 atoms): 27 to 1,367 s each on 16 vCPUs (AMD EPYC).", "HSE06+rVV10 single point in our DFT code, started from r²SCAN+rVV10's, with searches for lower electronic states, 3 runs (1 to 75 atoms): 12 to 161 s each on one H200.", "r²SCAN+rVV10 relaxation of the solid metal in our DFT code (2 atoms): 20 s on 8 vCPUs (AMD EPYC)."]}